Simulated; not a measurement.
{"formula": "ZnO", "space_group": "P3m1", "property": "relaxed structure and formation energy", "method": {"name": "r²SCAN", "program": "dft", "known_error": "On oxides and halides in our tests, it missed measured formation enthalpies by 0.07 eV per atom and volumes by 1% on average. Its competing phases and elements may have used any of our builds. Put on one zero, their energies agreed within 0.13 meV per atom in nine of ten, but about one magnetic run in fifty ended in another state."}, "notes": ["A learned potential took the relaxation's first steps, and DFT finished it. No distortion of lower symmetry was looked for, except any that an order of spins or orbitals brings, so the crystal may be unstable against one.", "The hull is built from a list of measured and predicted phases of these elements, in the same method. Most of those were relaxed by a learned potential and then loosely by DFT, which in a few left the potential's cell as it was.", "A label such as Zn1 counts that element's sites, in the structure's order.", "The formation energy is relative to hcp Zn and O₂ molecules.", "The gap of an oxide of Zn, Cd, In or tetravalent Sn in r²SCAN is often half the real one."], "structure": {"cell": {"a": 3.229, "c": 15.686}, "sites": [["Zn", "1a", 0, 0, 0], ["Zn", "1a", 0, 0, 0.3334], ["Zn", "1a", 0, 0, 0.6665], ["Zn", "1b", "1/3", "2/3", 0.1669], ["Zn", "1b", "1/3", "2/3", 0.4999], ["Zn", "1c", "2/3", "1/3", 0.8334], ["O", "1a", 0, 0, 0.1261], ["O", "1a", 0, 0, 0.4592], ["O", "1a", 0, 0, 0.7927], ["O", "1b", "1/3", "2/3", 0.2927], ["O", "1b", "1/3", "2/3", 0.6258], ["O", "1c", "2/3", "1/3", 0.9592]], "relaxed_in": "r²SCAN", "before_relaxation": {"source": "a calculated one from the Alexandria database", "space_group": "P3m1", "cell": {"a": 3.283, "c": 15.964}, "sites": [["Zn", "1a", 0, 0, 0], ["Zn", "1a", 0, 0, 0.3334], ["Zn", "1a", 0, 0, 0.6665], ["Zn", "1b", "1/3", "2/3", 0.1669], ["Zn", "1b", "1/3", "2/3", 0.4999], ["Zn", "1c", "2/3", "1/3", 0.8334], ["O", "1a", 0, 0, 0.1261], ["O", "1a", 0, 0, 0.4592], ["O", "1a", 0, 0, 0.7925], ["O", "1b", "1/3", "2/3", 0.2926], ["O", "1b", "1/3", "2/3", 0.6257], ["O", "1c", "2/3", "1/3", 0.9591]]}}, "values": {"formation_energy_eV_per_atom": -1.633, "energy_above_hull_meV_per_atom": 0, "cohesive_energy_eV_per_atom": 3.79, "band_gap_eV": 1.2, "gap_is_direct": true, "least_direct_gap_eV": 1.2, "density_g_per_cm3": 5.72, "volume_Å3_per_atom": 11.8, "magnetic_order": "none", "dimensions_of_bonding": 3, "is_polar": true, "nearest_neighbours_Å": {"Zn–O": 1.97}, "neighbours": {"Zn1, Zn2, Zn3, Zn4, Zn5 and Zn6": "4 O at 1.97 to 1.98 Å [ZnO₄ tetrahedron]", "O1, O2, O3, O4, O5 and O6": "4 Zn at 1.97 to 1.98 Å"}, "shortest_distances_of_other_pairs_Å": {"Zn–Zn": 3.21}, "lowest_mixture_of_other_formulas": [{"formula": "ZnO2", "space_group": "Pa-3", "share_of_atoms": 0.75, "formation_energy_eV_per_atom": -0.887, "structure_is_from": "the Materials Project"}, {"formula": "Zn", "share_of_atoms": 0.25}], "energy_above_that_mixture_meV_per_atom": -968}, "measured": ["Measured on ZnO (hexagonal): band gap 3.3 eV (298 K, direct, approximate).", "Measured on ZnO (P63mc): band gap 3.4 eV (298 K).", "Measured on ZnO (P63mc): band gap 3.4 eV.", "Measured on ZnO (P63mc): band gap 3.3 eV (298 K).", "Measured on ZnO (phase not stated): band gap 3.4 eV (intrinsic, undoped).", "Measured on ZnO (P63mc): band gap 3.4 eV (0 K).", "Measured on ZnO (P63mc): cohesive energy 3.768 eV per atom.", "Measured on ZnO (P63mc): cohesive energy 173.8 kcal/mol, or 3.768 eV per atom (atomization energy per formula unit).", "Measured on ZnO (P63mc): cohesive energy 728.18 kJ/mol (enthalpy of atomisation at 298.15 K).", "Measured on ZnO (zincite, P63mc): density 5.6 g/cm³.", "Measured on ZnO (zincite, P63mc): density 5.7 g/cm³.", "Measured on ZnO (zincite, P63mc): density 5.66 g/cm³ (293 K).", "Measured on ZnO (zincite, P63mc): formation enthalpy -348.3 kJ/mol (298 K).", "Measured on ZnO (P63mc): formation enthalpy -348 kJ/mol (298 K).", "Measured on ZnO (wurtzite, P63mc): formation enthalpy -350.5 kJ/mol, or -1.816 eV/atom (298.15 K).", "Measured on ZnO (P63mc): volume 11.90 Å³/atom (293 K, diffraction).", "Measured on ZnO (P63mc): volume 11.90 Å³/atom (298 K, diffraction)."], "notes_on_the_results": {"notes": ["Through its 4 O, each Zn shares corners with 12 Zn (Zn–O–Zn 109 to 110°).", "Another structure of this formula, a measured one (COD 2300450) in space group P6_3mc, lies 3 meV per atom below the crystal, which counts as a tie, and has nearly the same volume.", "No moments survive from a start with parallel spins.", "The band gap is direct, at Γ."]}, "run_times": {"relaxation_and_ground_state": ["The learned potential PET-MAD, first guess at the structure, which DFT may not use (12 atoms): 15 s on 4 vCPUs (AMD EPYC).", "r²SCAN single point, 2 runs (12 atoms): 15 s (98 k-points, spin-polarised) and 17 s (288 k-points) on 4 vCPUs (AMD EPYC).", "r²SCAN relaxation (12 atoms, 98 k-points, 4 steps): 11 s on 4 vCPUs (AMD EPYC).", "r²SCAN single point with band energies, 2 runs (12 atoms, 98 k-points): 10 s (bands at 3 k-points) and 14 s (bands at 71 k-points) on 4 vCPUs (AMD EPYC).", "Together these used 5.5 vCPU-minutes."]}}